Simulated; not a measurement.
{"formula": "Ga2GeSe6", "space_group": "C2/c", "property": "refractive index and optical absorption", "method": {"name": "r²SCAN+rVV10 by independent particles, moved to HSE06's gap, without excitons, local fields, phonons or spin–orbit coupling", "program": "dft", "known_error": "In our tests on 54 crystals with direct gaps over 1.2 eV, it missed the refractive index measured below the gap by 3% on average, while Abbe numbers were about a quarter too high, and absorption near the edge was often only half the measured."}, "notes": ["Local fields would lower the index and the absorption most for light polarised perpendicular to its chains.", "The onsets share the error of HSE06's gap. In our tests on 150 semiconductors to which it gave 1 to 4 eV, HSE06 missed the measured gap by 0.3 eV on average, and was up to about 1 eV too narrow in ionic ones.", "Coordinates of k are in the reciprocal axes of the conventional cell.", "The remaining notes are on the crystal's structure and ground state.", "The gap in r²SCAN+rVV10 is typically 20 to 30% too narrow, by our tests."], "caution": "The crystal's structure or ground state is in some doubt; see the notes after the results.", "structure": {"cell": {"a": 11.463, "b": 16.368, "c": 5.704, "beta": 108.71}, "sites": [["Ga", "8f", 0.2159, 0.1537, 0.4686], ["Ge", "4e", 0, 0.3415, 0.25], ["Se", "8f", 0.0753, 0.0806, 0.1472], ["Se", "8f", 0.117, 0.2673, 0.6209], ["Se", "8f", 0.1577, 0.4162, 0.1695]], "relaxed_in": "r²SCAN+rVV10", "starting_structure": "a calculated one from the Alexandria database"}, "values": {"refractive_index_at_long_wavelengths": 2.51, "electronic_permittivity": 6.28, "refractive_index_at_589_nm": 2.74, "refractive_index_at_589_nm_by_polarisation": {"along c": 2.56, "along b": 2.74, "perpendicular to the bc plane": 2.92}, "birefringence_at_long_wavelengths": 0.274, "birefringence_at_589_nm": 0.353, "abbe_number": null, "onset_of_direct_absorption_at_1_per_μm_eV": 2.43, "onset_above_band_gap_eV": 0.09, "onset_of_direct_absorption_at_10_per_μm_eV": 2.82, "direct_absorption_at_589_nm_per_μm": 0, "efficiency_of_an_ideal_solar_cell_0.5_μm_thick_by_direct_absorption_percent": 13.3}, "ground_state": {"method": "r²SCAN+rVV10", "program": "dft", "energy_above_hull_meV_per_atom": 84, "magnetic_order": "none"}, "notes_on_the_results": {"notes": ["Every transition is moved up by 0.63 eV, which makes the least direct gap 2.40 eV, as in HSE06. The band gap in HSE06 is 2.35 eV, and without phonons nothing is absorbed between the two.", "The transition across r²SCAN+rVV10's least direct gap, at a point near k = (0.38, 0, −0.14), is weak: its Kane energy 2|p|²/m is 0.51 eV, as a mean over polarisations. The first transition at that point whose mean Kane energy is 1 eV or more lies 1.23 eV higher.", "Some polarisation reaches 1 per μm at 2.40 eV, and at 2.59 eV all of them do, a spread of 0.19 eV. The first polarisation lies along b and the last along c, 90° apart.", "Up to 9 eV, the mean ε₂, smoothed by 0.1 eV, has peaks of 8.9 at 5.2 eV and 8.8 at 6.9 eV.", "The mean index rises by 0.3277 from 656 to 486 nm, for an Abbe number of 5.3, which doesn't count, since the crystal absorbs at or near those wavelengths.", "Sunlight (AM1.5G) offers 8.3 mA/cm² above the band gap of 2.35 eV, of which a film 500 nm thick on a mirror, with no reflection at its front, absorbs 7.1 by direct transitions. With only the radiative loss of a perfect absorber with that gap, a film's efficiency would be 13.3%.", "The remaining notes are on the crystal's structure and ground state.", "The crystal's relaxation moved far from the starting structure."]}, "run_times": {"this_property": ["HSE06 single point with band energies (18 atoms, 24 k-points, bands at 7 k-points): 45 s on 32 vCPUs (AMD EPYC).", "r²SCAN+rVV10 single point with independent-particle optics (18 atoms, 45 k-points, 226 bands, k·p interpolation between the k-points): 37 s on 16 vCPUs (AMD EPYC).", "r²SCAN+rVV10 single point with independent-particle optics (18 atoms, 45 k-points, 1 k-point for the optics, 33 empty bands): 36 s on 16 vCPUs (AMD EPYC).", "Together these used 43 vCPU-minutes."]}}